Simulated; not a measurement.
{"formula": "KHg2O2I", "space_group": "P6_222", "property": "relaxed structure and formation energy", "method": {"name": "r²SCAN+rVV10", "program": "dft"}, "notes": ["A learned potential took the relaxation's first steps, and DFT finished it. No distortion of lower symmetry was looked for, except any that an order of spins or orbitals brings, so the crystal may be unstable against one.", "The values with spin–orbit coupling rest on a further run, with no atom moved. All the others leave it out.", "The hull is built from a list of measured and predicted phases of these elements, in the same method. Most of those were relaxed by a learned potential and then loosely by DFT, which in a few left the potential's cell as it was.", "Our list of phases has no other structure of this formula, so none was compared.", "The gap in r²SCAN+rVV10 is typically 20 to 30% too narrow, by our tests.", "With spin–orbit coupling a gap in r²SCAN+rVV10 is usually too narrow, so it needn't be nearer the real one than the gap without."], "values": {"formation_energy_eV_per_atom": -0.874, "energy_above_hull_meV_per_atom": 0, "cohesive_energy_eV_per_atom": 2.47, "band_gap_eV": 2.15, "gap_is_direct": false, "least_direct_gap_eV": 2.45, "density_g_per_cm3": 6.81, "volume_Å3_per_atom": 24.33, "magnetic_order": "none", "formation_energy_with_spin_orbit_eV_per_atom": -0.876, "band_gap_with_spin_orbit_eV": 1.99, "least_direct_gap_with_spin_orbit_eV": 2.3, "dimensions_of_bonding": 3, "is_polar": false, "nearest_neighbours_Å": {"Hg–O": 2.01, "K–O": 2.63, "Hg–I": 3.43}, "neighbours": {"K": "4 O at 2.63 Å, 2 K at 3.57 Å, 8 Hg (4 at 3.86 and 4 at 3.88 Å) and 4 I at 3.87 Å [KO₄I₄ triangular dodecahedron]", "Hg": "2 O at 2.01 Å (179° apart), 3 I (2 at 3.43 and 1 at 3.56 Å) and 2 Hg at 3.43 Å", "O": "2 Hg at 2.01 Å (117° apart) and 2 K at 2.63 Å", "I": "6 Hg (4 at 3.43 and 2 at 3.56 Å) and 4 K at 3.87 Å"}, "lowest_mixture_of_other_formulas": [{"formula": "HgO", "space_group": "Pnma", "share_of_atoms": 0.667, "formation_energy_eV_per_atom": -0.448, "structure_is_from": "the Materials Project"}, {"formula": "KI", "space_group": "Fm-3m", "share_of_atoms": 0.333, "formation_energy_eV_per_atom": -1.693, "structure_is_from": "the Materials Project"}], "energy_above_that_mixture_meV_per_atom": -11}, "structure": {"cell": {"a": 6.869, "c": 10.719}, "sites": [["K", "3a", 0, 0, 0], ["Hg", "6f", 0.5, 0, 0.1681], ["O", "6j", 0.1624, 0.3248, 0.5], ["I", "3d", 0.5, 0, 0.5]], "relaxed_in": "r²SCAN+rVV10", "before_relaxation": {"source": "a guess, made by putting other elements into another crystal's structure, and relaxing or resizing it with learned potentials", "space_group": "P6_222", "cell": {"a": 6.882, "c": 11.28}, "sites": [["K", "3a", 0, 0, 0], ["Hg", "6f", 0.5, 0, 0.1694], ["O", "6j", 0.1621, 0.3242, 0.5], ["I", "3d", 0.5, 0, 0.5]]}}, "notes_on_the_results": {"notes": ["Through its 2 O and 3 I, Hg shares edges with 4 Hg, and corners with 9 Hg (Hg–I–Hg 90 to 180°). That count leaves out K.", "The formation energy is relative to bcc K, solid Hg, O₂ molecules and solid I₂.", "The relaxed crystal is itself among the listed phases, one built by analogy with a form of NaHg₂O₂I.", "No moments survive from a start with parallel spins.", "The band gap is indirect, from M to Γ. The least direct gap lies at Γ."], "on_the_method": {"known_error": "On compounds with a large volume per atom in our tests, it missed measured formation enthalpies by 0.06 eV per atom and volumes by 1.7% on average. Its competing phases and elements may have used any of our builds. Put on one zero, their energies agreed within 0.13 meV per atom in nine of ten, but about one magnetic run in fifty ended in another state."}}, "run_times": {"relaxation_and_ground_state": ["The learned potential PET-MAD, first guess at the structure, which DFT may not use (18 atoms): 14 s on 4 vCPUs (AMD EPYC).", "r²SCAN+rVV10 single point, 2 runs (18 atoms): 13 s (18 k-points) and 26 s (32 k-points, spin-polarised) on 4 vCPUs (Intel Xeon).", "r²SCAN+rVV10 relaxation, 2 runs (18 atoms): 10 s (144 k-points, 2 steps) and 13 s (32 k-points, 6 steps) on 16 vCPUs.", "r²SCAN+rVV10 single point with band energies (18 atoms, 48 k-points, bands at 21 k-points): 8 s on 16 vCPUs (AMD EPYC).", "r²SCAN+rVV10 single point with band energies (18 atoms, 48 k-points, bands at 8 k-points): 22 s on 4 vCPUs (AMD EPYC).", "r²SCAN+rVV10+SOC single point with band energies, 2 runs (18 atoms, 18 k-points): 13 s (bands at 8 k-points) and 55 s (with a search for the band edges over many further k-points) on 16 vCPUs.", "Together these used 31 vCPU-minutes."]}}